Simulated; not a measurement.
{"step": "Rh(CH2CHCHCH2)(Cp)* + O* → Rh(cyclo[CCHCHCHCH])(CH2CHCHCH2)* + OH*", "abbreviations": {"Cp": "cyclopentadienyl, C5H5"}, "face": "Rh(100)", "about": "Part of a network of reactions for the thermal atomic layer deposition of Rh on itself. The slab was cut from the crystal at rev-vdW-DF2's lattice (a = 3.811 Å), and is 7.6 Å thick, with its lowest 60% of atoms held. In rev-vdW-DF2 its surface energy is 14% above that of the lowest face that was tried, (111). In rev-vdW-DF2's tests of this slab with Cl, CO and an adatom, a finer k-mesh than the energies' moved an energy of adsorption by up to 0.01 eV (0.6%), a wider cell (where the site was the same) by 0.007 eV (0.4%), and more held layers by 0.02 eV (1.1%), where the percentages are of those energies' mean size.", "method": "Plane-wave PAW DFT in our DFT code. rev-vdW-DF2 made the structures and vibrations, from starts that learned potentials proposed, and r²SCAN+rVV10, optB88-vdW and RPBE are single points on those structures. optB88-vdW is close kin to rev-vdW-DF2, so their agreement shows little, and RPBE has no dispersion, so it binds large fragments too weakly. A star marks what is adsorbed. Each fragment is alone in its cell on a clean face, where a film that grows is crowded and rough. Energies are electronic, with no zero-point energy unless they say so. The slab is Rh125, with its lowest 75 atoms held, in a cell of 1.82 nm² by 25 Å, with a dipole correction. Its k-mesh is 2×2 shifted for structures and 3×3 shifted for energies, which are extrapolated from a Gaussian smearing of 0.2 eV. Each energy had a search for lower electronic states. rev-vdW-DF2's also tested for a magnet, and the other methods have spin only where it found one. Wavenumbers are with the slab held still, so by the reduced mass the stretch of a bond to one of its atoms is too low, by up to about half where that atom is much the lighter. Reactants and products are each at their lowest found, and apart, from runs that aren't among those timed here. For a metal complex that any cycle doses, a whole silane, H2, O2, O3 and N2O, that is only among the forms in which it lands from the gas. Atoms count as bonded within 1.22 times the sum of their covalent radii plus 0.1 Å, and hollows of different stacking aren't told apart.", "search": "The learned potential PET-MAD began 18 scans and 40 guesses with the bonds half made, and refined the lowest, which it also tried at 24 other places. Another learned potential climbed from 32 copies of the lowest tops. DFT tried 3 of the lowest paths, and a lower one may exist. Moves between sites and conformers are taken to be faster than the step. One calculator jumped between all these structures, which is the likely cause of any warning on its trajectory's energy.", "known_errors": ["Against 15 barriers of small molecules on Ru, Rh, Ir and NiAl, derived from measurements (three are those of functionals that match molecular beams, one of them RPBE), the mean absolute error was 0.41 eV (46% of the mean size) in rev-vdW-DF2, 0.50 (55%) in r²SCAN+rVV10, 0.35 (39%) in optB88-vdW and 0.16 (18%) in RPBE. On average rev-vdW-DF2 put the 7 from the gas 0.56 eV (77%) too low, the 5 splittings on the surface 0.29 eV (31%) too low and the 3 recombinations 0.28 eV (22%) too high. In rev-vdW-DF2, 29 differences between them of over 0.2 eV (0.87 on average) were 58% off, and 86% had the right sign. So rev-vdW-DF2 missed our pass mark (0.2 eV and 25%, with differences under 50% off and 85% right in sign). RPBE met it. Trends between faces are barely tested. No measured case had a halogen, a precursor or a large ligand, or was on Mo or a silicide.", "In all 26 whole reactions that were checked against tabulated enthalpies (of metal halides, carbonyls and RuO₄), all four methods put the way from the gaseous precursor to the film too far uphill, by a mean 1.6 to 1.9 eV a molecule (47% to 57% of the mean size). Their spread doesn't show this error, and how it's shared among the steps is unknown.", "A random 162 steps were searched again on PET-MAD alone, about three times as hard and from another seed. In rev-vdW-DF2 its top was over 0.1 eV lower (about 14% of a typical barrier) in 24, and that much higher in 11. Only 10 of the lower ones were converged saddles that lead to the products, and those were at most 0.5 eV lower.", "As a test of the program alone, VASP made r²SCAN+rVV10 single points on the same structures for 1099 steps of smaller fragments without spin. Its barriers differed from our DFT code's by a mean 0.004 eV (0.6% of their mean size), and by at most 0.03."], "outcome": "The top is a saddle that was converged on DFT's forces, with a negative curvature along its mode. DFT relaxations from its two sides gave the structures before and after it. Those could stop at 0.05 eV/Å, so either may be a shelf and no true minimum.", "top_above_the_reactants_eV": {"r²SCAN+rVV10": 1.76, "optB88-vdW": 1.71, "RPBE": 1.58}, "reaction_energy_eV": {"rev-vdW-DF2": -0.68, "r²SCAN+rVV10": -0.65, "optB88-vdW": -0.76, "RPBE": -0.97, "range": "0.32 eV, 42% of their mean size (0.11 eV without RPBE)", "signs": "agree"}, "rates": {"about": "By transition-state theory, at kT/h over the highest in free energy of the top and the two sides, with no tunnelling, diffusion or count of equivalent paths. Where two fragments meet, a constant is per site, and is to be multiplied by both coverages. The adsorbate's atoms vibrate harmonically on a rigid slab, with imaginary modes and those under 50 cm⁻¹ raised to that, which understates the entropy of what is loosely bound.", "°C": [200, 300, 400], "forward": {"rev-vdW-DF2_zero_point_change_to_the_top_eV": -0.09, "rev-vdW-DF2_prefactor_over_the_top_at_300_°C_per_s": "2.0e+12", "log10_rate_constant_per_s": {"rev-vdW-DF2": [-4.4, -1.5, 0.6], "r²SCAN+rVV10": [-5.6, -2.5, -0.3], "optB88-vdW": [-5.0, -1.9, 0.2], "RPBE": [-3.6, -0.8, 1.2], "range": [2.0, 1.7, 1.5], "range_without_RPBE": [1.2, 1.0, 0.9]}}, "backward": {"rev-vdW-DF2_zero_point_change_to_the_top_eV": -0.17, "rev-vdW-DF2_prefactor_over_the_top_at_300_°C_per_s": "8.8e+11", "log10_rate_constant_per_s": {"rev-vdW-DF2": [-11.1, -7.1, -4.3], "r²SCAN+rVV10": [-11.9, -7.7, -4.8], "optB88-vdW": [-12.5, -8.2, -5.2], "RPBE": [-13.4, -9.0, -5.9], "range": [2.3, 1.9, 1.6], "range_without_RPBE": [1.4, 1.1, 0.9]}}}, "in_rev-vdW-DF2": {"apart": {"Rh(CH2CHCHCH2)(Cp)*": "Rh to 4 Rh; C to 1 Rh (×5); C to 2 Rh (×2); H to 1 Rh", "O*": "O to 4 Rh", "Rh(cyclo[CCHCHCHCH])(CH2CHCHCH2)*": "Rh to 4 Rh; C to 1 Rh (×7)", "OH*": "O to 2 Rh"}, "along_the_path": {"before": {"eV_against_the_top_on_the_structures_mesh": -1.11, "parting_C20–H21_Å": 1.09, "forming_H21–O22_Å": 2.62, "bonded": "Rh to 4 Rh; C to 2 Rh (×2); H to 1 Rh; C to 1 Rh (×4); O to 2 Rh"}, "top": {"eV_against_the_top_on_the_structures_mesh": 0.0, "parting_C20–H21_Å": 1.44, "forming_H21–O22_Å": 1.24, "bonded": "Rh to 4 Rh; C to 2 Rh (×2); H to 1 Rh; C to 1 Rh (×4); O to 2 Rh"}, "after": {"eV_against_the_top_on_the_structures_mesh": -1.51, "parting_C20–H21_Å": 3.62, "forming_H21–O22_Å": 0.98, "bonded": "Rh to 4 Rh; C to 2 Rh; H to 1 Rh; C to 1 Rh (×5); O to 2 Rh"}}, "at_the_top": {"bonds_to_the_slab_Å": {"Rh1–Rh(s)": [2.64, 2.64, 2.65, 2.74], "C9–Rh(s)": [2.14, 2.3], "H10–Rh(s)": [1.86], "C12–Rh(s)": [2.18], "C14–Rh(s)": [2.18], "C16–Rh(s)": [2.23], "C18–Rh(s)": [2.09], "C20–Rh(s)": [2.24, 2.25], "O22–Rh(s)": [2.0, 2.01]}, "own_bonds_Å": {"Rh1–C2": 2.19, "Rh1–C5": 2.12, "C2–C5": 1.42, "Rh1–C7": 2.22, "C5–C7": 1.43, "C7–C9": 1.47, "C9–H10": 1.16, "Rh1–C12": 2.26, "Rh1–H13": 1.85, "C12–H13": 1.17, "C12–C14": 1.49, "C14–C16": 1.43, "C16–C18": 1.47, "C12–C20": 1.52, "C18–C20": 1.46, "H21–O22": 1.24}, "bader_charge_e": -0.95, "bader_charges_e": {"Rh1": 0.22, "C2": -0.1, "C5": -0.07, "C7": -0.07, "C9": -0.18, "C12": -0.19, "C14": -0.09, "C16": -0.08, "C18": -0.09, "C20": -0.34, "O22": -0.87}, "work_function_eV": {"clean": 5.37, "with_it": 4.57}, "d_band_centre_of_the_bonded_atoms_when_clean_eV": -1.69, "largest_move_of_a_slab_atom_Å": 0.18, "wavenumbers_cm-1": "1517i 62 103 118 120 139 146 157 178 195 282 307 319 326 337 346 376 400 405 473 515 530 543 570 661 721 727 743 769 790 836 845 865 892 897 908 927 967 980 992 1039 1048 1066 1145 1154 1174 1189 1192 1252 1275 1305 1338 1344 1376 1423 1470 2263 2274 2958 3031 3040 3049 3064 3082 3097 3115", "structure_Å": "Rh1 0.00 0.00 1.93; C2 -1.59 -0.04 3.43; H3 -1.64 0.82 4.11; H4 -2.51 -0.23 2.87; C5 -0.62 -1.04 3.66; H6 0.09 -0.97 4.49; C7 -0.45 -2.05 2.66; H8 0.45 -2.68 2.72; C9 -1.56 -2.57 1.85; H10 -1.51 -3.73 1.88; H11 -2.56 -2.33 2.24; C12 0.25 2.24 1.92; H13 0.35 1.56 2.86; C14 1.23 3.35 2.11; H15 2.21 3.18 2.56; C16 0.51 4.58 2.18; H17 0.89 5.49 2.64; C18 -0.93 4.30 2.03; H19 -1.69 4.94 2.48; C20 -1.12 2.88 1.75; H21 -2.53 2.67 1.79; O22 -3.73 2.81 1.53; Rh(s) -1.43 -1.30 0.13; Rh(s) -1.40 1.44 0.06; Rh(s) 1.35 -1.23 0.01; Rh(s) 1.29 1.49 0.15; Rh(s) -1.38 -3.97 0.04; Rh(s) 1.36 4.28 0.14; Rh(s) -1.34 4.25 -0.02; Rh(s) -4.05 4.19 0.11; Rh(s) -4.09 1.43 0.10"}}, "notes": ["Whatever has over nine atoms other than H is in a wider cell than the rest. Each energy is taken against its own cell's clean slab."], "doubts": ["Some of these results are doubtful; see the notes after them."], "notes_on_the_results": {"doubts": ["Rh(CH2CHCHCH2)(Cp)* has a ring that lies on the slab, and holds its Rh by only one carbon, so it's well on the way to splitting.", "Rh(cyclo[CCHCHCHCH])(CH2CHCHCH2)* has a ring that lies on the slab, and holds its Rh by only one carbon, so it's well on the way to splitting."]}, "run_times": ["a search for a fragment's poses with the learned potential PET-MAD (146 atoms): 1,762 s on 16 vCPUs (AMD EPYC).", "a search for a step's saddles with the learned potential PET-MAD (147 atoms): 3,846 s on 16 vCPUs (Intel Xeon).", "rev-vdW-DF2 search for a saddle and its ends in our DFT code, with the learned potential PET-MAD choosing the steps, 2 runs (147 atoms): 5,140 to 5,401 s each on 16 vCPUs (AMD EPYC, Intel Xeon).", "rev-vdW-DF2 relaxation of a slab in our DFT code (125 atoms): 209 s on 16 vCPUs (Intel Xeon).", "a run of our DFT code that needed more memory, 2 runs (125 to 147 atoms): 320 to 912 s each on 16 vCPUs (AMD EPYC, Intel Xeon).", "rev-vdW-DF2 single point on a slab in our DFT code, with a search for lower electronic states, 2 runs (125 to 147 atoms): 619 to 1,073 s each on 32 vCPUs (AMD EPYC, Intel Xeon).", "r²SCAN+rVV10 single point on a slab in our DFT code, with a search for lower electronic states, 2 runs (125 to 147 atoms): 410 to 561 s each on 16 vCPUs (Intel Xeon).", "optB88-vdW single point on a slab in our DFT code, with a search for lower electronic states, 2 runs (125 to 147 atoms): 151 to 342 s each on 16 vCPUs (AMD EPYC, Intel Xeon).", "RPBE single point on a slab in our DFT code, with a search for lower electronic states, 2 runs (125 to 147 atoms): 171 to 285 s each on 16 vCPUs (AMD EPYC, Intel Xeon).", "rev-vdW-DF2 single point on a slab in our DFT code, with a search for lower electronic states (125 atoms): 210 s on 16 vCPUs (Intel Xeon).", "searches for saddles and their ends with a learned potential, and not DFT (147 atoms): 31 s on one shared H100.", "rev-vdW-DF2 force constants of an adsorbate by finite differences in our DFT code, 4 runs (147 atoms): 1,362 to 4,435 s each on 16 vCPUs (AMD EPYC, Intel Xeon)."]}